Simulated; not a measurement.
{"material": "amorphous Zr₆₇W₂₈Ir₅", "nominal_atomic_percent": {"Ir": 5.0, "W": 28.0, "Zr": 67.0}, "how_its_cells_were_made": "The learned potential PET-MAD-S 1.6 cooled 6 melts of about 100 atoms (starting temperature 2300 to 2700 K) at 19 to 54 K/ps, with its pressure corrected to DFT's, to 45% of their starting temperature, and then to 300 K in a few ps. VASP, in r²SCAN at one k-point, without spin, then relaxed each glass's atoms and volume at 0 K. So fast a quench leaves more disorder than a real glass has, and the composition may really crystallise or unmix.", "cell": "Number 3 of 6. One cell's values scatter about the glass's.", "atoms_in_the_cell": {"Ir": 4, "W": 28, "Zr": 66}, "structure": {"method": "A learned potential's quench, relaxed in r²SCAN by VASP.", "cubic_cell_side_angstrom": 12.662, "positions_angstrom": {"Ir": [[12.01, 9.02, 0.49], [8.29, 9.6, 10.3], [6.02, 5.14, 3.58], [4.21, 8.45, 4.86]], "W": [[7.66, 1.72, 7.72], [11.72, 5.76, 8.25], [9.25, 6.8, 6.46], [5.11, 6.9, 12.08], [3.59, 4.25, 11.06], [7.27, 7.17, 10.88], [6.21, 3.78, 8.67], [11.53, 10.64, 4.81], [6.46, 0.81, 0.23], [5.03, 2.21, 6.89], [5.9, 10.99, 1.47], [5.08, 8.23, 7.22], [11.63, 3.69, 3.43], [3.8, 0.42, 5.25], [1.5, 4.74, 12.4], [7.97, 9.17, 2.37], [10.64, 0.77, 10.92], [10.95, 4.87, 5.9], [11.96, 0.08, 6.53], [9.16, 9.33, 4.74], [10.16, 0.93, 8.37], [12.58, 8.76, 8.95], [6.77, 9.07, 12.6], [1.33, 11.95, 4.87], [5.9, 11.62, 11.29], [0.15, 6.2, 3.93], [9.17, 3.32, 3.33], [0.68, 10.28, 6.97]], "Zr": [[9.38, 4.03, 0.63], [2.59, 9.4, 9.18], [2.27, 0.4, 7.52], [6.37, 4.3, 11.63], [4.74, 5.4, 6.52], [3.04, 3.28, 8.24], [8.17, 12.59, 2.92], [9.56, 6.24, 3.62], [1.19, 10.12, 11.65], [3.33, 11.92, 10.09], [5.58, 9.3, 9.73], [2.0, 1.07, 2.69], [11.78, 5.71, 1.15], [5.68, 12.17, 7.64], [10.06, 2.15, 5.74], [12.39, 2.69, 8.01], [3.51, 10.51, 6.43], [12.52, 2.63, 0.84], [9.87, 7.7, 9.14], [8.21, 2.08, 10.72], [3.92, 2.54, 0.51], [6.85, 1.52, 4.98], [1.48, 8.9, 4.47], [6.23, 10.59, 4.52], [3.33, 6.19, 4.08], [4.11, 3.23, 4.27], [11.45, 8.37, 3.01], [10.47, 10.4, 7.72], [1.69, 2.0, 10.82], [1.6, 4.26, 2.64], [9.4, 3.97, 8.26], [5.11, 0.61, 2.81], [5.07, 8.24, 2.28], [7.65, 9.36, 7.23], [1.66, 7.54, 1.57], [7.29, 6.23, 1.37], [2.24, 7.47, 7.13], [12.45, 12.48, 12.64], [10.33, 10.8, 2.02], [8.45, 11.43, 12.57], [10.8, 10.3, 10.9], [0.03, 12.0, 9.33], [3.34, 12.46, 0.22], [0.91, 2.2, 5.26], [6.8, 3.02, 2.02], [9.56, 7.97, 0.2], [2.4, 7.18, 11.33], [0.69, 10.87, 2.22], [7.69, 4.34, 5.74], [8.87, 12.04, 5.97], [8.14, 12.0, 9.4], [1.18, 4.97, 6.14], [6.86, 7.37, 4.79], [12.11, 7.02, 11.11], [4.48, 6.24, 9.34], [11.55, 0.66, 3.42], [5.03, 1.65, 10.16], [3.92, 9.61, 12.46], [9.21, 5.43, 10.95], [11.55, 3.57, 10.81], [3.44, 10.8, 3.02], [7.2, 6.35, 8.13], [9.72, 1.32, 0.91], [4.12, 5.29, 1.35], [11.73, 7.87, 6.13], [1.37, 5.2, 9.46]]}}, "density": {"method": "The volume that VASP's r²SCAN gave after the learned potential's quench.", "known_error": "Against 31 measured amorphous metals it was 3% high on average, and its root-mean-square error in a change was 9%.", "g_per_cm3": 9.77}, "resistivity": {"method": "Calculated by the Kubo–Greenwood formula, in r²SCAN without spin, by our plane-wave PAW DFT code, at 500 eV on a shifted 3×3×3 mesh. The formula's delta function is broadened to a half-width of 0.1 eV at 1/e of its height. The conductivity is averaged over the axes. The structure is VASP's relaxed one, with no thermal motion, so the temperature enters only by the Fermi function. Spin–orbit coupling, localisation beyond the cell, and a real sample's impurities, voids and surfaces are left out.", "known_error": "It narrowly missed our bar on 93 measured amorphous metals with under 40% of Mn, Fe and Co. It was about 10% low on average, and the root-mean-square error of the logarithm was 26% (32% among films), against 53% for one constant. By a split made afterwards, the 71 that are based on transition metals give 21% against 28%, with 83% of clearly different pairs in the right order, where our bar is 85%. All ten that measure over 300 µΩ cm came out at 0.4 to 0.7 of that. Only one of the 93 held nitrogen, and none was a boride or phosphide of an early transition metal.", "cautions": ["Some of these results are doubtful; see the notes after them."], "at_300_k_microohm_cm": 143.0, "at_other_broadenings_microohm_cm": {"0.05 eV": 145.0, "0.2 eV": 140.0, "0.4 eV": 135.0}, "notes_on_the_results": {"cautions": ["In this cell, the program found no broadening at which the conductivity is level at 300 K.", "Among the checked alloys that were calculated at 100 to 200 µΩ cm, one constant did as well as this method (22%), so a small difference from another such alloy may not be real."]}}, "density_of_states": {"method": "Our sums over the same levels, in r²SCAN without spin, by our plane-wave PAW DFT code, each broadened by exp(−x²/s²) with s = 0.15 eV, and counting both spins.", "known_error": "It wasn't checked against measurements. A measured Sommerfeld coefficient is larger than the bare one, by the electrons' coupling to vibrations and spins.", "at_the_fermi_level_per_ev_and_atom": 0.98}, "run_times": ["r²SCAN ground state and Kubo–Greenwood sums in our DFT code (98 atoms): 413 s on 16 vCPUs (AMD EPYC)."]}